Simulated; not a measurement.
{"formula": "CaZn2Ga2", "space_group": "I4/mmm", "property": "electric field gradients and quadrupole couplings", "method": {"name": "r²SCAN", "program": "dft", "known_error": "In our tests on 74 crystals, 83 quadrupole couplings of various elements lay typically 10% from the measured ones, and within 25% four times in five, though small ones can be far off."}, "notes": ["The gradients are for atoms at rest. Vzz is the tensor's principal value of largest size. A coupling is the size of eQVzz/h, for the isotope's tabulated quadrupole moment Q (Stone, IAEA, INDC(NDS)-0833, 2021)."], "caution": "Some of these results are doubtful; see the notes after them.", "values": {"sites": {"Ca": {"Vzz_1e21_V_per_m2": 1.36, "asymmetry": 0.0, "isotope": "43Ca", "quadrupole_coupling_size_MHz": 1.34, "highest_NQR_line_MHz": 0.288}, "Zn": {"Vzz_1e21_V_per_m2": -2.53, "asymmetry": 0.0, "isotope": "67Zn", "quadrupole_coupling_size_MHz": 7.46, "highest_NQR_line_MHz": 2.24}, "Ga": {"Vzz_1e21_V_per_m2": -4.73, "asymmetry": 0.0, "Vzz_axis": "along c", "isotope": "69Ga", "quadrupole_coupling_size_MHz": 19.5, "highest_NQR_line_MHz": 9.77}}}, "structure": {"cell": {"a": 4.136, "c": 10.987}, "sites": [["Ca", "2a", 0, 0, 0], ["Zn", "4e", 0, 0, 0.3892], ["Ga", "4d", 0, 0.5, 0.25]], "relaxed_in": "r²SCAN", "starting_structure": "a calculated one from the Open Quantum Materials Database"}, "ground_state": {"method": "r²SCAN", "program": "dft", "energy_above_hull_meV_per_atom": 38, "magnetic_order": "none"}, "notes_on_the_results": {"notes": ["By Löwdin's projections, Ga's p orbital along the axis of Vzz holds 1.09 electrons, and the two across it 0.80 each on average. These counts move charge from anions to cations, so they compare only between sites with like neighbours, and to about 0.03 electron. In our tests such counts followed large changes of a gradient, but not always those of about 10%.", "At Ca and Zn, a coarser mesh of k-points may change the gradient by up to a quarter, or by 0.04 × 10²¹ V/m² where it is small.", "The remaining notes are on the crystal's structure and ground state.", "The crystal lies 38 meV per atom above another structure of this formula, one from Alexandria in space group I4/mmm too but with its atoms arranged differently."]}, "run_times": {"this_property": ["r²SCAN single point with electric field gradients, 2 runs (5 atoms): 14 s (1,944 k-points) and 25 s (4,000 k-points) on 4 vCPUs (AMD EPYC).", "r²SCAN single point (5 atoms, 864 k-points): 15 s on 4 vCPUs (AMD EPYC).", "Together these used 3.6 vCPU-minutes."]}}